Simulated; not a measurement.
{"formula": "Co2ZrGa", "space_group": "P6_3/mmc", "property": "Bader charges", "method": {"name": "r²SCAN, with Bader's analysis of the density", "program": "our DFT code", "known_error": "In our tests on over 100 crystals, our DFT code's and VASP's mean charges of an element differed by 0.01 e in the median, and by about 0.3 e at most, in perchlorates, where our DFT code's match a calculation with all the electrons."}, "notes": ["A Bader charge is not an oxidation state: in a salt it's usually smaller, and in an alloy it also counts how the atoms share the space.", "Our own script averages the atoms' charges, and gives any maximum of the density on a bond between two like atoms of a non-metal or metalloid to those atoms.", "Electrons between the atoms, as in an electride, count as an atom's unless the density has a maximum there.", "The remaining notes are on the crystal's structure and ground state.", "r²SCAN puts the magnetic metals Cr, Fe and Co too low in energy beside many of their compounds, so one that has been made can seem unstable, most of all where that element is among its competing phases.", "r²SCAN can give a metal moments that are too large, or that the real one lacks, and can choose the wrong order."], "caution": "The crystal's structure or ground state is in some doubt; see the notes after the results.", "values": {"mean_charges_e": {"Co": -0.71, "Zr": 1.55, "Ga": -0.13}, "mean_basin_volumes_Å3": {"Co": 14.9, "Zr": 13.6, "Ga": 15.6}}, "structure": {"cell": {"a": 4.153, "c": 7.894}, "sites": [["Co", "4f", "1/3", "2/3", 0.5987], ["Zr", "2c", "1/3", "2/3", 0.25], ["Ga", "2a", 0, 0, 0]], "relaxed_in": "r²SCAN", "starting_structure": "a calculated one from the Open Quantum Materials Database"}, "ground_state": {"method": "r²SCAN", "program": "our DFT code", "energy_above_hull_meV_per_atom": 103, "magnetic_order": "antiferromagnetic"}, "notes_on_the_results": {"notes": ["The remaining notes are on the crystal's structure and ground state.", "The crystal lies 103 meV per atom above another structure of this formula, one from the Materials Project in space group Fm-3m.", "In its magnetic order, a distortion strains the crystal by up to 0.3%, which is averaged out in the structure that is given."]}, "run_times": {"this_property": ["Our DFT code, r²SCAN single point with Bader charges (16 atoms, 400 k-points, spin-polarised): 61 s on 16 vCPUs (Intel Xeon)."]}}